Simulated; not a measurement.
{"formula": "MnCuZn2", "space_group": "Fm-3m", "property": "magnetic ground state among collinear orders", "method": {"name": "r²SCAN", "program": "dft", "known_error": "On metals of V to Ni other than oxides and halides in our tests, it told rightly whether a magnet has a net moment or is an antiferromagnet in 82 of 96, made strong magnets' net moments 14% too large on average, and gave moments to 13 of 22 that have no magnetic order. Its competing phases and elements may have used any of our builds. Put on one zero, their energies agreed within 0.13 meV per atom in nine of ten, but about one magnetic run in fifty ended in another state."}, "notes": ["The moments are spins alone, and a site's is that within a sphere whose radius is about 0.4 of its atom's shortest bond.", "Moments that are too large can reverse the polarisation's sign, as they do in iron.", "In our tests r²SCAN made most magnetic metals' net moments too large, a few by over half. A weak moment can be several times too large, and even a large one may not be real."], "caution": "Some of these results are doubtful; see the notes after them.", "structure": {"cell": {"a": 5.962}, "sites": [["Mn", "4a", 0, 0, 0], ["Cu", "4b", 0.5, 0.5, 0.5], ["Zn", "8c", 0.25, 0.25, 0.25]], "relaxed_in": "r²SCAN", "starting_structure": "a calculated one from the Open Quantum Materials Database"}, "values": {"magnetic_order": "ferromagnetic", "kind_of_order_is_decided_in_this_method": true, "net_moment_μB_per_formula_unit": 3.78, "magnetisation_T": 0.83, "site_moments_μB": {"Mn": 3.77, "Zn": -0.03}, "spin_polarisation_at_fermi_level_percent": -22, "list_of_orders": [{"order": "parallel spins", "energy_meV_per_magnetic_atom": 0}, {"order": "spins opposed in 1/3 of the Mn–Mn pairs at 4.22 Å and 1/3 at 5.96 Å", "energy_meV_per_magnetic_atom": 78}, {"order": "spins opposed in 2/3 of the Mn–Mn pairs at 4.22 Å and none at 5.96 Å", "energy_meV_per_magnetic_atom": 124}, {"order": "spins opposed in 2/3 of the Mn–Mn pairs at 4.22 Å and 1/3 at 5.96 Å", "energy_meV_per_magnetic_atom": 207}]}, "ground_state": {"method": "r²SCAN", "program": "dft", "energy_above_hull_meV_per_atom": 28}, "notes_on_the_results": {"notes": ["By their coarse meshes of k-points, the list's energies can be several meV off.", "The polarisation is averaged over about 0.1 eV, and is negative since it favours the minority spin.", "This is the lowest state found from five collinear starts. The list's distances and energies, per Mn, are from rougher runs with fewer k-points, on the structure relaxed from parallel spins. With the two compared states relaxed and with the full k-points, the best other state of short period (spins opposed in 2/3 of the pairs at 4.22 Å and none at 5.96 Å) lies 106 meV per Mn higher. An order that turns over less often, as with two layers up and two down, or unevenly, as with one spin in four, lies closer to parallel spins, at +78 meV per Mn in the rougher runs, but isn't counted as the best other state. The list leaves out further states, from +218 up."]}}